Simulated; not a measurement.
{"formula": "TiWCrMn", "space_group": "F-43m", "property": "plasma frequency and Fermi velocity", "method": {"name": "r²SCAN", "program": "The DFT code and BoltzTraP2 26.3.1", "known_error": "In our tests on 28 metals, its plasma frequencies missed the measured ones by 13% in the median and were mostly too high, most of all in the magnets Fe and FeSn, at 1.7 and 2.6 times the measured."}, "notes": ["BoltzTraP2 interpolated the bands from 145 irreducible k-points. The sums over the Fermi surface are at 300 K, without spin–orbit coupling. The plasma frequency is Drude's, unscreened. All electrons are taken to have one mean free path λ, which isn't calculated. Correlations that make electrons heavier are left out.", "These are the figures of the magnetic order that is given, and can change much with that order.", "The remaining notes are on the crystal's structure and ground state.", "r²SCAN puts the magnetic metals Cr, Fe and Co too low in energy beside many of their compounds, so one that has been made can seem unstable, most of all where that element is among its competing phases.", "r²SCAN can give a metal moments that are too large, or that the real one lacks, and can choose the wrong order."], "structure": {"cell": {"a": 5.983}, "sites": [["Ti", "4a", 0, 0, 0], ["W", "4b", 0.5, 0.5, 0.5], ["Cr", "4c", 0.25, 0.25, 0.25], ["Mn", "4d", 0.75, 0.75, 0.75]], "relaxed_in": "r²SCAN", "starting_structure": "a calculated one from the Alexandria database"}, "values": {"plasma_frequency_eV": 5.02, "rms_fermi_velocity_1e5_m_per_s": 4.74, "resistivity_times_mean_free_path_1e-16_ohm_m2": 10.4, "spin_polarisation_of_current_percent": -68}, "ground_state": {"method": "r²SCAN", "program": "dft", "energy_above_hull_meV_per_atom": 97, "magnetic_order": "ferromagnetic"}, "notes_on_the_results": {"notes": ["The mean plasma frequency is 2.02 eV for the majority spin and 4.60 eV for the minority spin, which add in squares. In these sums the two spins have 0.08 and 0.50 states per eV and atom, with root-mean-square velocities of 5.25 and 4.66 × 10⁵ m/s. With one relaxation time, the current's spin polarisation is 68%, in favour of the minority spin."]}, "run_times": {"this_property": ["r²SCAN single point with band energies, 3 runs (4 atoms, 16×16×16 k-mesh, spin-polarised): from 16 s (bands at 145 k-points) to 29 s (bands at 320 k-points) on 4 vCPUs (AMD EPYC), summing to 68 s.", "BoltzTraP2, band interpolation and Boltzmann transport, 2 runs (4 atoms, 9 bands): 14 s (56 irreducible k-points) and 16 s (145 irreducible k-points) on 4 vCPUs (AMD EPYC).", "Together these used 6.5 vCPU-minutes."]}}